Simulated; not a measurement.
{"formula": "Ba2MnBr6", "space_group": "P2_1/c", "property": "effective masses", "method": {"name": "r²SCAN+U+rVV10 without spin–orbit coupling or phonons, as the bare bands' conductivity masses, averaged over each edge's carriers at 300 K", "program": "The DFT code and BoltzTraP2 26.3.1"}, "notes": ["A carrier's mass is the harmonic mean over directions.", "The distance to the next band is the least at one k-point, among the states within 0.1 eV of the edge.", "The moments are held in their order, which a real crystal may have lost at 300 K. Another order, even of nearly the same energy, can halve or double a heavy mass.", "Values are capped at 50 mₑ. A heavier mass is only rough, and the interpolation's noise can make it far too light.", "These masses can depend strongly on the U, and with the same U two codes differed by a quarter in one of our tests. Real carriers in such a crystal may hop as small polarons, which are left out.", "Coordinates of k are in the reciprocal axes of the conventional cell.", "The remaining notes are on the crystal's structure and ground state.", "In our tests on five chlorides and bromides, the gap in r²SCAN with a U was up to 1.5 eV too narrow.", "r²SCAN+U+rVV10 can choose the wrong magnetic order, or give one to a crystal that really has none."], "caution": "Some of these results are doubtful; see the notes after them.", "structure": {"cell": {"a": 6.917, "b": 8.281, "c": 12.081, "beta": 123.49}, "sites": [["Ba", "4e", 0.2873, 0.106, 0.7427], ["Mn", "2a", 0, 0, 0], ["Br", "4e", 0.1621, 0.0194, 0.2555], ["Br", "4e", 0.2101, 0.7032, 0.049], ["Br", "4e", 0.3734, 0.1672, 0.0471]], "relaxed_in": "r²SCAN+U+rVV10 (U = 1.7 eV on Mn)", "starting_structure": "a calculated one from the Alexandria database"}, "values": {"electron_mass_mₑ": 2.6, "electron_masses_by_direction_mₑ": {"along b": 1.5, "at 3° from a": 3.1, "at 3° from the normal to the ab plane": 5.9}, "electron_density_of_states_mass_mₑ": 2.3, "effective_density_of_conduction_states_at_300_K_per_cm3": 8.5e+19, "conduction_bottom_at": "zone-boundary point k = (0.5, 0, 0)", "distance_to_the_next_conduction_band_of_its_spin_eV": 0.19, "hole_mass_mₑ": 40, "hole_masses_by_direction_mₑ": {"at 9° from the normal to the ab plane": 20, "at 9° from a": "over 50", "along b": "over 50"}, "hole_density_of_states_mass_mₑ": 16, "effective_density_of_valence_states_at_300_K_per_cm3": 1.6e+21, "valence_top_at": "zone-boundary point k = (0, 0.5, 0)", "distance_to_the_next_valence_band_of_its_spin_eV": 0.15}, "ground_state": {"method": "r²SCAN+U+rVV10", "program": "dft", "energy_above_hull_meV_per_atom": 5, "magnetic_order": "antiferromagnetic"}, "notes_on_the_results": {"notes": ["Holes, whose edge lies at the zone-boundary point k = (0, 0.5, 0): 19.9 mₑ at 9° from the normal to the ab plane, 73 at 9° from a and 87 along b, with a harmonic mean of 39.8. Their density-of-states mass, with all bands and valleys, is 16.1 mₑ. At the edge's own wavevector, the next band of its spin lies 0.24 eV lower. Among the states within 0.1 eV of the edge, that vertical distance falls to about 0.15 eV."], "on_the_method": {"known_error": "We have no test on magnets or on bands as narrow as its holes', whose masses depend strongly on the functional and the U, and whose real carriers often hop as small polarons."}}, "run_times": {"this_property": ["r²SCAN+U+rVV10 single point with band energies, 6 runs (18 atoms, 72 k-points, spin-polarised): from 26 s (bands at 50 k-points) to 2.8 min (bands at 320 k-points) on 16 vCPUs, summing to 6.8 min.", "BoltzTraP2, band interpolation and Boltzmann transport (18 atoms, 10 bands, 473 irreducible k-points): 5 s on 4 vCPUs (AMD EPYC).", "Together these used 1.8 vCPU-hours."]}}